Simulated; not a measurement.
{"formula": "La3Te4", "space_group": "I-43d", "property": "relaxed structure and ground state", "method": {"name": "r²SCAN+D3", "program": "dft", "in_general": "The crystal is relaxed with density functional theory in a plane-wave PAW code, using r²SCAN+D3, with spin. That is r²SCAN, a meta-GGA functional, with the D3(BJ) correction for dispersion forces. DFT starts from a learned potential's guess (PET-MAD or PET-OMat) where that lies near the starting structure, and from the starting structure too where the guess goes far. A few collinear magnetic orders are tried wherever a moment survives, and the relaxation keeps the starting symmetry unless such an order lowers it. All this is at 0 K, for perfectly ordered crystals, without zero-point energy, spin–orbit coupling or a Hubbard U. D3 adds an attraction between pairs of atoms, whose strength goes by their elements and their numbers of neighbours. It is used with Becke–Johnson damping and without its three-body term. D4 has one, but its pair terms differ too, since they depend on charges and have other fitted numbers. In the binding between layers, chains or molecules, that difference outweighed the triples in about half of 38 crystals that we compared. For some elements the pairs' strength can change abruptly with the number of neighbours, which put steps of up to 75 meV per atom in the energies of their measured crystals as we scaled the cells. Such steps turned up with Cr, Mn, Fe, Co, Ni, Ge, Mo, Tc, Ru, Pd, In, Sn, W, Re, Tl and Pb, though seldom with some of them."}, "structure": {"cell": {"a": 9.649}, "sites": [["La", "12a", 0.375, 0, 0.25], ["Te", "16c", 0.0754, 0.0754, 0.0754]], "relaxed_in": "r²SCAN+D3", "starting_structure": "a measured one from the Crystallography Open Database", "before_relaxation": {"space_group": "I-43d", "cell": {"a": 9.619}, "sites": [["La", "12a", 0.375, 0, 0.25], ["Te", "16c", 0.083, 0.083, 0.083]]}}, "values": {"volume_Å3_per_atom": 32.08, "density_g_per_cm3": 6.86, "formation_energy_eV_per_atom": -1.878, "band_gap_eV": 0.0, "magnetic_order": "none"}, "measured": ["Measured at an unlisted temperature: a = 9.619 Å (Inorganic Materials (USSR) 1, 943, 1965; COD 1537887). The relaxed volume is 0.9% larger. In the measured cell, the relaxed fractional coordinates put every atom within 0.13 Å of its measured place."], "notes_on_the_results": {"notes": ["Relaxed La₃Te₄: space group I-43d, 14 atoms in the primitive cell, 32.08 Å³ per atom, 6.86 g/cm³", "Neighbours: La has 8 Te (4 at 3.26 and 4 at 3.42 Å). Te has 6 La (3 at 3.26 and 3 at 3.42 Å).", "DFT ends in this structure both from the starting structure and from a learned potential's guess.", "Formation energy: −1.878 eV per atom, from double hcp La (space group P6_3/mmc) and trigonal Te (space group P3_121).", "Magnetism: no moments. No lower state came from starting with parallel or opposed spins.", "Band gap (r²SCAN+D3): none, so it is a metal. The density of states at the Fermi level, averaged over about 0.1 eV, is 0.89 per eV per atom."]}, "run_times": {"this_calculation": ["r²SCAN+D3 single point, 9 runs (14 atoms): from 13 s (5×5×5 k-mesh, light settings) to 2.1 min (5×5×5 k-mesh, spin-polarised, light settings) on 4 vCPUs, summing to 8.1 min.", "r²SCAN+D3 single point, 4 runs (spin-polarised, light settings): from 44 s (14 atoms, 5×5×5 k-mesh) to 2.9 min (28 atoms, 64 k-points) on 16 vCPUs (AMD EPYC), summing to 6.1 min.", "r²SCAN+D3 relaxation (14 atoms, 5×5×5 k-mesh, 4 steps): 22 s on 16 vCPUs (AMD EPYC).", "r²SCAN+D3 relaxation (14 atoms, 32 k-points, 5 steps): 2.0 min on 4 vCPUs (Intel Xeon).", "r²SCAN+D3 single point with band energies, 2 runs (14 atoms, 5×5×5 k-mesh, bands at 29 k-points): 16 to 18 s each on 16 vCPUs (AMD EPYC).", "s-dftd3, D3 dispersion energies at several volumes (14 atoms): 1 s on 4 vCPUs (AMD EPYC).", "Together these used 2.5 vCPU-hours."]}}